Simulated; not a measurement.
{"material": "amorphous SiO₂/largely crystalline HfO₂ with an oxide layer of 75% Cs and 25% Ga", "family": "dipole layers between amorphous silica and largely crystalline hafnia", "design": {"dopant": "Ga", "codopant": "Cs", "share": 75}, "added_cations_1e14_per_cm2": {"Cs": 5.44, "Ga": 1.81}, "method": "Learned potentials made this structure. NEP89 quenched the two films, and PET-MAD relaxed them, and then, with every mass set to 25 u, melted the middle of the stack at 5000 K, held it at 3200 K for 4.5 ps, cooled it to 1400 K in 9 ps and then to 100 K, and relaxed it. r²SCAN at 500 eV (PAW, Γ point, dipole correction) then relaxed it for up to 12 steps, towards 0.12 eV/Å. Atoms tagged 0 stayed where the potentials put them, and those tagged 2 moved as one body. The undoped stacks' and crystalline oxides' values were calculated beforehand in the DFT code, with the same PAW files. A threshold shift is the vacuum step of a blank, which is the same stack with a layer of HfO₂, less this stack's.", "check_against_measurements": "This method missed its check: for six elements, differences between mean shifts were 0.32 V off, where 0.25 was allowed and predicting no change gives 0.44. That supports a large change's direction, and not its size. The other quantities are unchecked. No measured shift was compared for Cs. No measured shift was compared for Ga.", "limits": "There is no silicon channel, gate metal or fixed charge, and the layer was put at the interface by hand. The potentials have no explicit long-range electrostatics. PET-MAD's energies favour large dipoles more than r²SCAN's do, so it probably exaggerates differences between layers. The slab's free faces can set its gap. The melt's height is fixed by an assumed volume for each oxide, which the added thickness mostly repeats.", "note": "This is one small glass. Its step scatters from glass to glass by 0.6 to 1.2 V, depending on the layer, so only the mean of many is a prediction. A state's shares are as the DFT code divides it among the atoms, and another division would give other shares.", "zero_of_the_shifts": "The blank only adds HfO₂ to HfO₂, which should shift nothing, yet its vacuum step lies 0.26 ± 0.05 V from that of the stack with no layer, for an unknown cause. So the zero of these shifts is unsure by about that much, and those from the blank were mostly more negative than the measured ones.", "threshold_shift_of_all_cells_V": {"mean": -1.679, "standard_error": 0.126, "cells": 123, "mean_from_the_stack_with_no_layer": -1.419}, "r2SCAN": {"vacuum_step_hafnia_less_silica_eV": 0.95, "slab_gap_eV": 2.909, "highest_filled_state_shares": {"O": 0.94, "Si": 0.0, "Hf": 0.03, "Ga": 0.01, "Cs": 0.02}, "lowest_empty_state_shares": {"O": 0.68, "Si": 0.27, "Hf": 0.0, "Ga": 0.0, "Cs": 0.04}, "threshold_shift_V": -1.717, "largest_force_left_eV_per_angstrom": 0.246, "dopants": {"Cs": {"effective_coordination_number": 4.66, "oxygen_bond_angstrom": 3.066, "share_of_its_oxygens_on_Si": 0.3, "share_of_its_oxygens_on_Hf": 0.7}, "Ga": {"effective_coordination_number": 5.65, "oxygen_bond_angstrom": 1.988, "share_of_its_oxygens_on_Si": 0.0, "share_of_its_oxygens_on_Hf": 1.0}}, "Si_O_Si_bridges": 46, "oxygens_on_one_Si": 3, "O_O_bonds": 0}, "structure_from_the_learned_potentials": {"cell_angstrom": [10.5, 10.5, 30.0], "elements": "O Si Si O O Si Si O O Si O O O O O O Si Si O O O O O Si O O O O O Si O O Si Si Si O O O O O Si O Si O O Si O Si O O O O O O Si Si Si O Si O Si O O O O O Si Si Si O O O O O Hf O O O O O Hf O Hf O Hf O O O O Hf O O O O O Hf O Hf Hf O Hf O O Hf Hf O O O O Hf O O Hf O O Hf Hf O Hf Hf O Hf Hf O O O Hf O O O O Hf O Hf O O Hf Hf O O O O O O Ga Cs Cs O O Cs O Cs O Cs O O Ga Cs", "tags": "10001001011011011111001100001111101001110010110010011001110010110010011122221221212122121122222112222121121211221221121211111121211221122211111111111111111111", "positions_angstrom": [[2.958, 6.534, 14.673], [0.858, 0.258, 6.512], [0.683, 7.931, 6.164], [0.767, 7.976, 7.794], [7.536, 2.161, 12.564], [5.648, 7.048, 6.418], [1.409, 3.101, 6.577], [4.304, 5.89, 12.462], [6.904, 7.275, 5.366], [2.808, 6.265, 13.143], [0.443, 9.45, 12.096], [8.52, 2.298, 8.039], [4.825, 1.895, 12.034], [6.228, 10.323, 11.951], [2.857, 6.079, 7.884], [2.421, 7.704, 12.362], [1.316, 3.504, 13.324], [6.34, 1.404, 11.684], [8.338, 9.028, 11.479], [1.99, 8.846, 10.034], [10.346, 3.455, 6.319], [1.143, 9.414, 5.63], [2.949, 10.372, 11.982], [9.681, 9.859, 11.151], [4.306, 6.373, 5.763], [8.108, 4.556, 6.818], [7.948, 8.412, 7.451], [8.141, 2.042, 5.566], [9.472, 0.969, 11.349], [7.728, 2.697, 9.383], [9.27, 5.859, 11.93], [2.491, 4.53, 10.085], [5.372, 6.286, 11.328], [8.178, 8.204, 5.83], [6.769, 9.073, 11.062], [1.36, 10.481, 8.035], [1.685, 6.778, 5.636], [3.035, 1.783, 10.104], [6.496, 9.336, 9.49], [1.373, 3.303, 14.869], [8.206, 0.493, 6.12], [6.148, 6.028, 7.567], [9.071, 2.431, 11.924], [6.993, 0.261, 7.215], [2.291, 2.404, 12.541], [1.983, 9.062, 11.64], [1.627, 2.932, 8.164], [8.802, 3.104, 6.643], [10.003, 9.534, 9.615], [5.395, 8.51, 7.148], [6.852, 3.969, 9.069], [8.704, 3.407, 10.599], [4.627, 6.228, 9.888], [9.749, 0.4, 6.634], [2.838, 5.842, 6.29], [2.789, 3.128, 9.25], [8.255, 5.42, 10.883], [6.674, 5.303, 11.374], [6.639, 9.308, 7.883], [1.596, 1.596, 5.944], [3.248, 1.464, 11.681], [2.412, 4.269, 6.004], [5.94, 7.794, 11.566], [6.823, 1.595, 10.131], [9.667, 7.594, 5.641], [8.064, 9.692, 5.125], [3.586, 5.295, 9.096], [0.899, 9.18, 8.885], [7.376, 5.182, 8.135], [8.301, 5.903, 9.297], [10.23, 3.078, 12.792], [4.117, 3.812, 8.535], [4.578, 6.546, 23.064], [4.248, 8.296, 24.874], [3.099, 10.046, 24.449], [7.056, 4.796, 24.828], [9.048, 6.299, 20.133], [9.501, 8.299, 24.872], [7.099, 10.05, 22.869], [6.721, 7.418, 18.94], [0.435, 1.296, 23.342], [0.621, 4.805, 21.236], [5.692, 4.795, 23.35], [8.649, 8.776, 20.61], [3.102, 3.046, 24.446], [1.804, 4.802, 24.825], [0.682, 1.333, 21.242], [7.105, 6.54, 22.867], [7.206, 6.224, 16.247], [7.192, 10.056, 20.813], [4.575, 3.046, 23.056], [4.574, 10.049, 23.064], [9.826, 6.55, 23.059], [1.803, 1.296, 24.815], [9.5, 4.802, 24.875], [1.864, 10.215, 20.659], [6.28, 10.126, 19.023], [8.355, 6.546, 24.452], [5.69, 1.298, 23.353], [9.498, 1.292, 24.87], [8.353, 3.047, 24.457], [8.708, 1.208, 17.961], [1.85, 3.05, 22.862], [1.952, 3.165, 20.758], [7.135, 8.07, 17.083], [7.105, 3.047, 22.87], [5.047, 8.174, 17.227], [9.826, 3.05, 23.066], [3.644, 9.857, 19.79], [9.785, 1.607, 19.533], [9.819, 10.046, 23.054], [7.059, 8.296, 24.82], [2.063, 6.356, 20.72], [1.85, 10.043, 22.861], [1.854, 6.546, 22.862], [7.004, 3.067, 20.61], [7.139, 6.417, 20.608], [4.244, 1.301, 24.874], [6.682, 1.106, 17.366], [3.102, 6.545, 24.45], [6.107, 4.786, 21.339], [7.615, 4.575, 17.332], [4.885, 8.395, 19.172], [7.047, 2.877, 16.366], [9.501, 4.718, 17.591], [1.042, 8.31, 21.084], [0.44, 4.8, 23.347], [6.945, 4.839, 19.132], [1.806, 8.298, 24.819], [8.907, 3.43, 20.064], [3.53, 7.118, 19.667], [8.353, 10.046, 24.451], [7.056, 1.3, 24.829], [10.013, 8.069, 19.379], [5.923, 8.26, 21.183], [4.246, 4.792, 24.869], [0.439, 8.3, 23.344], [5.688, 8.298, 23.35], [0.839, 6.402, 19.102], [4.658, 0.99, 17.461], [5.752, 1.244, 21.236], [8.313, 1.194, 20.813], [0.741, 3.115, 19.131], [9.103, 8.19, 17.634], [4.683, 1.065, 19.431], [3.197, 5.357, 17.357], [10.224, 6.228, 15.068], [7.062, 9.926, 16.204], [6.1, 2.345, 19.008], [5.143, 3.835, 14.439], [1.776, 5.009, 12.814], [9.451, 0.705, 15.161], [0.46, 10.143, 19.227], [2.032, 1.473, 17.0], [3.027, 1.641, 20.086], [3.132, 4.666, 20.494], [10.076, 4.82, 19.405], [4.408, 9.242, 14.744]]}, "structure_after_r2SCAN": {"cell_angstrom": [10.5, 10.5, 30.0], "elements": "O Si Si O O Si Si O O Si O O O O O O Si Si O O O O O Si O O O O O Si O O Si Si Si O O O O O Si O Si O O Si O Si O O O O O O Si Si Si O Si O Si O O O O O Si Si Si O O O O O Hf O O O O O Hf O Hf O Hf O O O O Hf O O O O O Hf O Hf Hf O Hf O O Hf Hf O O O O Hf O O Hf O O Hf Hf O Hf Hf O Hf Hf O O O Hf O O O O Hf O Hf O O Hf Hf O O O O O O Ga Cs Cs O O Cs O Cs O Cs O O Ga Cs", "tags": "10001001011011011111001100001111101001110010110010011001110010110010011122221221212122121122222112222121121211221221121211111121211221122211111111111111111111", "positions_angstrom": [[3.147, 6.523, 14.687], [0.858, 0.258, 6.512], [0.683, 7.931, 6.164], [0.767, 7.976, 7.794], [7.521, 2.202, 12.551], [5.648, 7.048, 6.418], [1.409, 3.101, 6.577], [4.295, 5.824, 12.403], [6.904, 7.275, 5.366], [2.848, 6.24, 13.185], [0.442, 9.373, 12.084], [8.52, 2.298, 8.039], [4.794, 1.902, 12.039], [6.262, 10.354, 11.952], [2.857, 6.079, 7.884], [2.451, 7.665, 12.364], [1.26, 3.505, 13.446], [6.315, 1.44, 11.694], [8.324, 8.946, 11.439], [1.99, 8.837, 10.032], [10.346, 3.455, 6.319], [1.143, 9.414, 5.63], [2.922, 10.365, 11.999], [9.674, 9.799, 11.17], [4.306, 6.373, 5.763], [8.108, 4.556, 6.818], [7.948, 8.412, 7.451], [8.141, 2.042, 5.566], [9.43, 0.89, 11.417], [7.73, 2.692, 9.398], [9.368, 5.911, 11.83], [2.375, 4.614, 10.08], [5.351, 6.319, 11.314], [8.178, 8.204, 5.83], [6.753, 9.093, 11.069], [1.36, 10.481, 8.035], [1.685, 6.778, 5.636], [2.858, 1.87, 10.256], [6.496, 9.343, 9.481], [1.118, 3.304, 14.987], [8.206, 0.493, 6.12], [6.148, 6.028, 7.567], [9.076, 2.395, 11.914], [6.993, 0.261, 7.215], [2.296, 2.362, 12.78], [1.993, 9.025, 11.657], [1.627, 2.932, 8.164], [8.802, 3.104, 6.643], [10.006, 9.545, 9.611], [5.395, 8.51, 7.148], [6.852, 3.969, 9.069], [8.758, 3.311, 10.556], [4.612, 6.254, 9.868], [9.749, 0.4, 6.634], [2.838, 5.842, 6.29], [2.702, 3.171, 9.335], [8.273, 5.556, 10.849], [6.711, 5.406, 11.338], [6.639, 9.308, 7.883], [1.596, 1.596, 5.944], [3.197, 1.479, 11.807], [2.412, 4.269, 6.004], [5.88, 7.835, 11.548], [6.772, 1.622, 10.125], [9.667, 7.594, 5.641], [8.064, 9.692, 5.125], [3.539, 5.317, 9.138], [0.899, 9.18, 8.885], [7.376, 5.182, 8.135], [8.305, 5.945, 9.248], [10.24, 3.07, 12.746], [4.072, 3.812, 8.654], [4.554, 6.434, 23.516], [4.224, 8.183, 25.327], [3.075, 9.934, 24.901], [7.033, 4.684, 25.281], [9.022, 6.194, 20.586], [9.477, 8.187, 25.324], [7.076, 9.937, 23.322], [6.709, 7.347, 19.378], [0.412, 1.184, 23.795], [0.594, 4.699, 21.662], [5.668, 4.683, 23.803], [8.606, 8.668, 21.066], [3.078, 2.933, 24.899], [1.781, 4.689, 25.277], [0.658, 1.221, 21.689], [7.081, 6.428, 23.32], [7.232, 6.096, 16.706], [7.143, 9.944, 21.281], [4.552, 2.934, 23.508], [4.55, 9.936, 23.517], [9.803, 6.437, 23.512], [1.779, 1.184, 25.267], [9.476, 4.689, 25.328], [1.834, 10.108, 21.11], [6.228, 10.054, 19.478], [8.332, 6.434, 24.904], [5.666, 1.186, 23.806], [9.474, 1.18, 25.323], [8.33, 2.935, 24.91], [8.645, 1.16, 18.402], [1.826, 2.938, 23.315], [1.908, 3.028, 21.232], [7.149, 7.965, 17.52], [7.082, 2.934, 23.323], [5.043, 8.035, 17.648], [9.802, 2.938, 23.519], [3.593, 9.73, 20.211], [9.746, 1.481, 19.983], [9.796, 9.934, 23.506], [7.035, 8.184, 25.273], [2.052, 6.25, 21.16], [1.826, 9.931, 23.314], [1.83, 6.433, 23.315], [6.978, 2.943, 21.083], [7.116, 6.335, 21.066], [4.221, 1.188, 25.327], [6.62, 1.013, 17.806], [3.078, 6.433, 24.902], [6.091, 4.681, 21.768], [7.666, 4.458, 17.785], [4.851, 8.292, 19.593], [6.986, 2.806, 16.785], [9.54, 4.563, 18.07], [1.026, 8.198, 21.518], [0.417, 4.688, 23.8], [6.928, 4.767, 19.542], [1.783, 8.186, 25.272], [8.871, 3.32, 20.533], [3.561, 6.952, 20.112], [8.33, 9.933, 24.903], [7.032, 1.188, 25.282], [9.991, 7.971, 19.862], [5.887, 8.152, 21.615], [4.223, 4.68, 25.322], [0.416, 8.187, 23.796], [5.664, 8.185, 23.803], [0.828, 6.316, 19.539], [4.599, 0.897, 17.884], [5.724, 1.134, 21.683], [8.282, 1.073, 21.257], [0.71, 2.968, 19.584], [9.098, 8.074, 18.104], [4.654, 0.938, 19.875], [4.11, 4.723, 18.351], [11.023, 6.175, 16.265], [7.019, 9.845, 16.656], [6.032, 2.274, 19.458], [5.646, 4.418, 14.656], [1.804, 4.978, 12.928], [9.278, 1.262, 15.502], [0.422, 10.045, 19.68], [1.968, 1.547, 17.36], [3.004, 1.54, 20.517], [3.101, 4.533, 20.992], [10.058, 4.705, 19.91], [4.26, 9.285, 15.352]]}, "run_times": ["melt and quench of 2 cells with the learned potential PET-MAD, 64 runs (158 atoms): 3,193 to 6,081 s each on 4 vCPUs (AMD EPYC).", "r²SCAN relaxation, 125 runs (158 atoms): 126 to 1,366 s each on 16 vCPUs (AMD EPYC, Intel Xeon).", "HSE06 single point, 4 runs (158 atoms): 643 to 978 s each on 16 vCPUs (AMD EPYC, Intel Xeon)."]}